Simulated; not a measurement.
{"subject": "A step of wet etching: the Ge–Si bond of Ge(SiH₃)(OH)F–SiH₃, attacked in water by OH⁻, with 3 further water molecules", "context": "The cluster is a free molecule that stands for one site of SiGe, with no lattice to hold it. The etchant is met in TMAH, KOH and ammonia baths. Clusters and etchants are crossed systematically, so this needn't be a workable etch, and one step's rate isn't a film's etch rate.", "cluster_smiles": "[OH][Ge:1]([F])([SiH3])[SiH3:2]", "etchant_smiles": "[OH-:3]", "numbered_atoms": "1 is the centre, 2 leaves it, and 3 or an atom like it attacks. Protons on N, O, S and halogens are free to move, so the names are of the starting forms.", "total_charge": -1, "method": {"search": "A learned potential (OrbMol-v2), with a correction for the solvent that we fitted to DFT, searched at random for the complexes, intermediates and saddles, with protons passing directly or by way of the other molecules. It kept only paths on which the named etchant breaks the named bond, though a water may bind the centre too, and which leave the cluster's other bonds whole. So an attack by another of the molecules, on another bond or on a capping group may be faster. Most of that search ran on a quicker network that we taught to copy the potential, which then refined the lowest. All structures are closed shells, so no path by way of radicals, or of the solid's own electrons and holes, was searched.", "structures_and_vibrations": "B3LYP-D4 in PySCF, in a C-PCM continuum of water with SMD's radii (but at least 2 Å for metals), then converged the lowest candidates, followed each saddle downhill to both its ends by relaxations in short steps, and gave the vibrations, by differences of its forces. Its basis is def2-SVP on H to F, and def2-TZVP on heavier atoms without the main groups' f functions, with diffuse functions on N, chalcogens and halogens. Every structure, vibration and energy here is from DFT or beyond. ", "energies": "Final energies are single points by PySCF, in the def2-TZVPD basis with density fitting, in SMD's continuum of water at 25 °C, with SMD18's radii for Br and I and at least 2 Å for each metal. Elements past Kr have def2's scalar-relativistic core potentials, and there is no other relativity, no spin–orbit coupling and no counterpoise correction. The second continuum is C-PCM, with 1.2 times the van der Waals radii (1.32 Å for H, and at least 2.4 Å for metals) and no surface tensions. The values in a vacuum are on the same structures. There most ions with two or more negative charges don't bind their last electrons, which only the basis holds in. CCSD(T) is a composite estimate of its basis limit in a vacuum, with ωB97M-V's solvation energy added: Hartree–Fock in quadruple zeta, MP2's correlation extrapolated from triple and quadruple zeta (both by PySCF), and Psi4's DLPNO-CCSD(T) less its local MP2 in triple zeta, with its normal cut-offs, but for a tight one on pairs and looser ones on triples. The bases are jun-cc-pV(n+d)Z for H, B to F and Al to Cl, cc-pwCVnZ for the d block, and aug-cc-pwCVnZ less its highest diffuse shell for the heavier p block, with core potentials from Cu on. The d block's outer cores and the heavier p block's d shells are correlated, and other cores are frozen. On 14 small reactions of ours, the local approximation was 0.014 eV (0.6% of their mean size) from canonical CCSD(T) on average, and at most 0.04 eV (3%), and bound every complex a little too weakly.", "charges_and_bond_orders": "Charges, Wiberg's bond orders (both in intrinsic atomic orbitals) and frontier levels are ωB97M-V's in SMD. Atoms are numbered by their lines in that point's own structure, and angles are in degrees.", "free_energies": "A free energy adds to each method's energy the zero-point and thermal terms of a rigid rotor and harmonic oscillator, with Grimme's free-rotor entropy for soft modes, at 1 mol/L. Each state is the lowest arrangement that was found for it, with no symmetry number or entropy of conformers, so values are for one bond. Changes of conformer and of hydrogen bonds, the moves of protons away from an intermediate's centre or within the reactants' and products' complexes, and a metal's uptake of water are all taken to be fast.", "barriers_and_rates": "The barrier is the largest rise in free energy along the path, from the separate reactants, their complex, or any intermediate that is reached before that rise's top. B3LYP-D4, with estimated thermal terms, judges which minima off the path are so reached. But where such a minimum seemed deep enough to raise the barrier, and its way in lay within about 30 kJ/mol of that top, ωB97M-V at 25 °C settles it for all methods. Every method's barrier is along the path that is lowest by ωB97M-V, which needn't be its own lowest. Rates are Eyring's, with no tunnelling or recrossing. The continuum is that of pure water at 25 °C at every temperature, which is a rough stand-in for a hot or concentrated bath, and its own entropy is counted in the energy. Bringing molecules together costs a gas's entropy here, so a barrier from the separate reactants probably grows too fast with temperature, by roughly 15 kJ/mol in 100 K, and these rates give no reliable activation energy."}, "known_errors": "These calculations missed their check against measurements, in every method. On 31 measured rates of molecules in water, ωB97M-V's barriers are 13 kJ/mol (17%) off on average, which is over a hundredfold in rate. It orders 49 of 53 clearly different pairs of molecules' rates rightly, but its differences are about as far off as the measured ones are large. Against 19 etch rates of Si, Ge and their compounds, each taken as one site's barrier, it's 27 kJ/mol (30%) off, and orders only 16 of 21 clear pairs rightly, so it doesn't predict selectivities. Its 22 activation energies are 30 kJ/mol (51%) too low on average. No molecule tested an oxidation, fluoride's attack on Si, or any bond of Si or Ge but Si–O, and nothing tested HfO₂, ZrO₂, a low-k film or any III–V compound but AlN. For bonds of Ge, ωB97M-V rightly makes SiGe slower than Si in TMAH, but with a barrier 40 kJ/mol (46%) too high. That of Ge in H₂O₂ is 57 (83%) too high, which wrongly makes it slower than Si there, though it really etches far faster. Water's own path also runs in such a bath, so a barrier above water's doesn't mean that this etchant slows the step. In our own tests, three new searches in place of the one, with an earlier and less thorough way of following them up, moved 102 barriers by 4 kJ/mol (6%) on average, 13 of them by over 10, and by at most 26. Converging and vibrating the structures again in a triple-zeta basis on every atom moved 21 smaller cases' barriers by 1.2 kJ/mol (1.4%) on average, and by at most 4. The forces leave out the grid's response. Adding it, on a finer grid, moved 34 structures' free energies by 0.3 kJ/mol on average (0.4% of a typical barrier), and by at most 3.", "separate_reactants": {"about": "The zero of every level is the cluster alone at 1 mol/L, and the etchant together with its waters at 1 mol/L, each in the continuum.", "cluster": {"centre": "Ge2", "centre's_charge": 0.91, "centre's_neighbours": [{"atoms": "Ge2–Si5", "group": "SiH₃, which leaves", "length_ang": 2.404, "bond_order": 0.94, "charge": 0.44}, {"atoms": "Ge2–O1", "group": "OH", "length_ang": 1.812, "bond_order": 0.79, "charge": -0.87, "hydrogen_bonds_accepted": 0, "angle_from_the_leaving_atom": 105}, {"atoms": "Ge2–F3", "group": "F", "length_ang": 1.821, "bond_order": 0.57, "charge": -0.61, "hydrogen_bonds_accepted": 0, "angle_from_the_leaving_atom": 104}, {"atoms": "Ge2–Si4", "group": "SiH₃", "length_ang": 2.411, "bond_order": 0.93, "charge": 0.43, "angle_from_the_leaving_atom": 127}], "highest_filled_eV": -9.652, "lowest_empty_eV": 0.8}, "etchant_with_its_waters": {"molecules": "OH⁻ + 3 H₂O", "highest_filled_eV": -9.85}}, "mechanism": "associative: the centre takes a new group, and the bond breaks afterwards", "lowest_path_found": [{"point": "the reactants' complex", "molecules": "GeSi₂H₆OF⁻ + 4 H₂O", "free_energy_at_25_C_kJ_per_mol": {"ωB97M-V": -0.5, "PBE0-D3(BJ)": -1.2, "r²SCAN-D4": -8.1, "LC-ωPBE-D3(BJ)": 3.9, "ωB97M-V in C-PCM": -1.2}, "energy_without_thermal_terms_by_ωB97M-V_kJ_per_mol": -65.8, "centre": "Ge2", "centre's_charge": 0.88, "centre's_neighbours": [{"atoms": "Ge2–Si5", "group": "SiH₃, which leaves", "length_ang": 2.411, "bond_order": 0.93, "charge": 0.39}, {"atoms": "Ge2–O1", "group": "O", "length_ang": 1.748, "bond_order": 0.98, "charge": -0.97, "hydrogen_bonds_accepted": 3, "angle_from_the_leaving_atom": 113}, {"atoms": "Ge2–F3", "group": "F", "length_ang": 1.862, "bond_order": 0.51, "charge": -0.61, "hydrogen_bonds_accepted": 1, "angle_from_the_leaving_atom": 100}, {"atoms": "Ge2–Si4", "group": "SiH₃", "length_ang": 2.412, "bond_order": 0.93, "charge": 0.4, "angle_from_the_leaving_atom": 122}], "imaginary_modes_counted_as_real_per_cm": ["10i"]}, {"point": "saddle 1", "what": "Between the two ends of its descents, Ge2–O6 forms and H21 moves from O6 to O8.", "unstable_mode_per_cm": "636i", "that_mode_mostly_changes": ["O8–H21", "O6–H21"], "free_energy_at_25_C_kJ_per_mol": {"ωB97M-V": 14.6, "PBE0-D3(BJ)": 15.8, "r²SCAN-D4": 6.3, "LC-ωPBE-D3(BJ)": 19.4, "ωB97M-V in C-PCM": 4.4}, "energy_without_thermal_terms_by_ωB97M-V_kJ_per_mol": -49.6, "centre": "Ge2", "centre's_charge": 0.9, "centre's_neighbours": [{"atoms": "Ge2–Si5", "group": "SiH₃, which leaves", "length_ang": 2.397, "bond_order": 0.93, "charge": 0.4}, {"atoms": "Ge2–O1", "group": "OH", "length_ang": 1.826, "bond_order": 0.74, "charge": -0.87, "hydrogen_bonds_accepted": 1, "angle_from_the_leaving_atom": 114}, {"atoms": "Ge2–F3", "group": "F", "length_ang": 1.888, "bond_order": 0.47, "charge": -0.67, "hydrogen_bonds_accepted": 0, "angle_from_the_leaving_atom": 98}, {"atoms": "Ge2–Si4", "group": "SiH₃", "length_ang": 2.389, "bond_order": 0.94, "charge": 0.43, "angle_from_the_leaving_atom": 128}, {"atoms": "Ge2–O6", "group": "OH₂", "length_ang": 2.314, "bond_order": 0.25, "charge": -0.84, "hydrogen_bonds_accepted": 0, "angle_from_the_leaving_atom": 86}], "other_changing_bonds": [{"atoms": "O6–H21", "length_ang": 1.161, "bond_order": 0.48}, {"atoms": "O8–H21", "length_ang": 1.262, "bond_order": 0.39}]}, {"point": "intermediate 1", "what": "an adduct", "molecules": "GeSi₂H₈O₂F⁻ + 3 H₂O", "free_energy_at_25_C_kJ_per_mol": {"ωB97M-V": -16.9, "PBE0-D3(BJ)": -9.1, "r²SCAN-D4": -15.8, "LC-ωPBE-D3(BJ)": -10.8, "ωB97M-V in C-PCM": -23.5}, "energy_without_thermal_terms_by_ωB97M-V_kJ_per_mol": -90.6, "centre": "Ge2", "centre's_charge": 0.87, "centre's_neighbours": [{"atoms": "Ge2–Si5", "group": "SiH₃, which leaves", "length_ang": 2.388, "bond_order": 0.94, "charge": 0.42}, {"atoms": "Ge2–O1", "group": "OH", "length_ang": 1.84, "bond_order": 0.7, "charge": -0.86, "hydrogen_bonds_accepted": 1, "angle_from_the_leaving_atom": 112}, {"atoms": "Ge2–F3", "group": "F", "length_ang": 2.305, "bond_order": 0.19, "charge": -0.71, "hydrogen_bonds_accepted": 1, "angle_from_the_leaving_atom": 77}, {"atoms": "Ge2–Si4", "group": "SiH₃", "length_ang": 2.385, "bond_order": 0.94, "charge": 0.42, "angle_from_the_leaving_atom": 126}, {"atoms": "Ge2–O6", "group": "OH", "length_ang": 1.894, "bond_order": 0.62, "charge": -0.87, "hydrogen_bonds_accepted": 1, "angle_from_the_leaving_atom": 105}]}, {"point": "saddle 2", "what": "Between the two ends of its descents, Ge2–Si5 breaks.", "unstable_mode_per_cm": "41i", "that_mode_mostly_changes": ["Ge2–Si5"], "free_energy_at_25_C_kJ_per_mol": {"ωB97M-V": 69.0, "PBE0-D3(BJ)": 71.3, "r²SCAN-D4": 69.8, "LC-ωPBE-D3(BJ)": 85.7, "ωB97M-V in C-PCM": 61.9}, "energy_without_thermal_terms_by_ωB97M-V_kJ_per_mol": -1.4, "centre": "Ge2", "centre's_charge": 1.35, "centre's_neighbours": [{"atoms": "Ge2–Si5", "group": "SiH₃, which leaves", "length_ang": 3.688, "bond_order": 0.08, "charge": -0.29}, {"atoms": "Ge2–O1", "group": "OH", "length_ang": 1.792, "bond_order": 0.77, "charge": -0.89, "hydrogen_bonds_accepted": 0, "angle_from_the_leaving_atom": 66}, {"atoms": "Ge2–F3", "group": "F", "length_ang": 1.801, "bond_order": 0.58, "charge": -0.6, "hydrogen_bonds_accepted": 0, "angle_from_the_leaving_atom": 160}, {"atoms": "Ge2–Si4", "group": "SiH₃", "length_ang": 2.389, "bond_order": 0.91, "charge": 0.41, "angle_from_the_leaving_atom": 72}, {"atoms": "Ge2–O8", "group": "OH", "length_ang": 1.793, "bond_order": 0.76, "charge": -0.86, "hydrogen_bonds_accepted": 1, "angle_from_the_leaving_atom": 96}]}, {"point": "intermediate 2", "what": "an intermediate with the bond broken and a new group on the centre", "molecules": "GeSiH₅O₂F + SiH₃⁻ + 3 H₂O", "free_energy_at_25_C_kJ_per_mol": {"ωB97M-V": 64.0, "PBE0-D3(BJ)": 66.4, "r²SCAN-D4": 63.3, "LC-ωPBE-D3(BJ)": 80.0, "ωB97M-V in C-PCM": 55.3}, "energy_without_thermal_terms_by_ωB97M-V_kJ_per_mol": -2.5, "centre": "Ge2", "centre's_charge": 1.37, "centre's_neighbours": [{"atoms": "Ge2–Si5", "group": "SiH₃, which leaves", "length_ang": 4.099, "bond_order": 0, "charge": -0.27}, {"atoms": "Ge2–O1", "group": "OH", "length_ang": 1.783, "bond_order": 0.8, "charge": -0.9, "hydrogen_bonds_accepted": 0, "angle_from_the_leaving_atom": 129}, {"atoms": "Ge2–F3", "group": "F", "length_ang": 1.792, "bond_order": 0.6, "charge": -0.6, "hydrogen_bonds_accepted": 0, "angle_from_the_leaving_atom": 128}, {"atoms": "Ge2–Si4", "group": "SiH₃", "length_ang": 2.394, "bond_order": 0.91, "charge": 0.4, "angle_from_the_leaving_atom": 66}, {"atoms": "Ge2–O9", "group": "OH", "length_ang": 1.792, "bond_order": 0.77, "charge": -0.86, "hydrogen_bonds_accepted": 1, "angle_from_the_leaving_atom": 51}]}, {"point": "saddle 3", "what": "Between the two ends of its descents, H17 moves from O6 to Si5.", "unstable_mode_per_cm": "1121i", "that_mode_mostly_changes": ["O6–H17", "Si5–H17"], "free_energy_at_25_C_kJ_per_mol": {"ωB97M-V": 71.8, "PBE0-D3(BJ)": 70.4, "r²SCAN-D4": 59.5, "LC-ωPBE-D3(BJ)": 84.9, "ωB97M-V in C-PCM": 63.3}, "energy_without_thermal_terms_by_ωB97M-V_kJ_per_mol": 18.4, "centre": "Ge2", "centre's_charge": 1.32, "centre's_neighbours": [{"atoms": "Ge2–Si5", "group": "SiH₃, which leaves", "length_ang": 4.073, "bond_order": 0, "charge": -0.04}, {"atoms": "Ge2–O1", "group": "OH", "length_ang": 1.786, "bond_order": 0.82, "charge": -0.9, "hydrogen_bonds_accepted": 0, "angle_from_the_leaving_atom": 137}, {"atoms": "Ge2–F3", "group": "F", "length_ang": 1.832, "bond_order": 0.53, "charge": -0.59, "hydrogen_bonds_accepted": 1, "angle_from_the_leaving_atom": 117}, {"atoms": "Ge2–Si4", "group": "SiH₃", "length_ang": 2.39, "bond_order": 0.92, "charge": 0.42, "angle_from_the_leaving_atom": 74}, {"atoms": "Ge2–O6", "group": "OH", "length_ang": 1.757, "bond_order": 0.88, "charge": -0.92, "hydrogen_bonds_accepted": 1, "angle_from_the_leaving_atom": 45}], "other_changing_bonds": [{"atoms": "Si5–H17", "length_ang": 1.872, "bond_order": 0.52}, {"atoms": "O6–H17", "length_ang": 1.209, "bond_order": 0.41}]}, {"point": "the products' complex", "molecules": "GeSiH₆O₃F⁻ + SiH₄ + 2 H₂O", "free_energy_at_25_C_kJ_per_mol": {"ωB97M-V": -53.7, "PBE0-D3(BJ)": -28.5, "r²SCAN-D4": -46.6, "LC-ωPBE-D3(BJ)": -41.9, "ωB97M-V in C-PCM": -60.8}, "energy_without_thermal_terms_by_ωB97M-V_kJ_per_mol": -117.4, "centre": "Ge2", "centre's_charge": 1.34, "centre's_neighbours": [{"atoms": "Ge2–Si5", "group": "SiH₄, which leaves", "length_ang": 4.161, "bond_order": 0, "charge": 0.57}, {"atoms": "Ge2–O1", "group": "OH", "length_ang": 1.902, "bond_order": 0.57, "charge": -0.89, "hydrogen_bonds_accepted": 1}, {"atoms": "Ge2–F3", "group": "F", "length_ang": 1.984, "bond_order": 0.38, "charge": -0.7, "hydrogen_bonds_accepted": 0}, {"atoms": "Ge2–Si4", "group": "SiH₃", "length_ang": 2.389, "bond_order": 0.9, "charge": 0.37}, {"atoms": "Ge2–O7", "group": "OH", "length_ang": 1.838, "bond_order": 0.67, "charge": -0.86, "hydrogen_bonds_accepted": 1}, {"atoms": "Ge2–O8", "group": "OH", "length_ang": 1.822, "bond_order": 0.71, "charge": -0.88, "hydrogen_bonds_accepted": 0}]}], "barrier": {"at_25_C_kJ_per_mol": {"ωB97M-V": 88.7, "PBE0-D3(BJ)": 80.5, "r²SCAN-D4": 85.6, "LC-ωPBE-D3(BJ)": 96.5, "ωB97M-V in C-PCM": 86.8}, "range_over_the_methods_kJ_per_mol": 16.0, "that_range_as_percent_of_ωB97M-V's_barrier": 18, "by_ωB97M-V_it_runs": "from intermediate 1 to saddle 3", "its_parts_by_ωB97M-V_kJ_per_mol": {"energy_in_a_vacuum": 89.3, "the_continuum": 19.7, "zero_point_energy": -18.4, "thermal_enthalpy": -0.1, "minus_T_times_entropy": -1.8}, "the_same_rise_by_the_structures'_B3LYP-D4_kJ_per_mol": 91.9}, "rates": [{"celsius": 25, "barrier_by_ωB97M-V_kJ_per_mol": 88.7, "log10_of_the_rate_per_second_with_1_mol_per_L_of_etchant": {"ωB97M-V": -2.7, "PBE0-D3(BJ)": -1.3, "r²SCAN-D4": -2.2, "LC-ωPBE-D3(BJ)": -4.1, "ωB97M-V in C-PCM": -2.4}, "log10_of_the_dilute_rate_constant_from_the_separate_reactants_by_ωB97M-V_L_per_mol_s": 0.2}, {"celsius": 80, "barrier_by_ωB97M-V_kJ_per_mol": 88.5, "log10_of_the_rate_per_second_with_1_mol_per_L_of_etchant": {"ωB97M-V": -0.2, "PBE0-D3(BJ)": 0.7, "r²SCAN-D4": 0.1, "LC-ωPBE-D3(BJ)": -1.5, "ωB97M-V in C-PCM": 0.0}}], "net_reaction": {"about": "That bond's reaction with the neutral reagent, between separate molecules in the continuum with no explicit water, each at 1 mol/L but for water, which is pure. Against eight measured equilibria, ωB97M-V's net reactions are 28 kJ/mol (109%) too favourable for the four in which HF replaces a borate's OH, and 6 (47%) off on average for the rest.", "smiles": "O + [OH][Ge]([F])([SiH3])[SiH3] >> [OH][Ge]([OH])([F])[SiH3] + [SiH4]", "free_energy_at_25_C_kJ_per_mol": {"ωB97M-V": -42.1, "PBE0-D3(BJ)": -27.5, "r²SCAN-D4": -40.2, "LC-ωPBE-D3(BJ)": -34.1, "CCSD(T)": -37.8, "ωB97M-V in C-PCM": -43.2}, "energy_without_thermal_terms_by_ωB97M-V_kJ_per_mol": -25.0}, "starts_in_the_search": 8219, "series": ["Ge(SiH₃)–SiH₃, with OH or F on the centre, in which what changes is the number of F groups on the centre", "Ge(SiH₃)(OH)F–SiH₃ with each etchant"], "structures_ang": {"the separate cluster": ["O -0.848 0.313 -1.930", "Ge -0.339 -0.242 -0.282", "F -1.429 -1.676 -0.009", "Si -0.994 1.308 1.446", "Si 1.840 -1.202 -0.611", "H -1.659 0.847 -1.923", "H -0.718 0.681 2.760", "H -2.442 1.588 1.293", "H -0.202 2.551 1.288", "H 2.783 -0.117 -0.976", "H 2.266 -1.853 0.650", "H 1.742 -2.198 -1.706"], "the reactants' complex": ["O 0.834 -0.283 0.428", "Ge -0.087 0.541 -0.810", "F -1.802 -0.170 -0.669", "Si 0.537 -0.149 -3.035", "Si -0.529 2.849 -0.270", "O -2.397 -0.768 2.024", "O -0.190 -2.683 1.137", "O 0.041 0.323 2.858", "O 2.959 -1.562 -0.508", "H 0.399 0.140 1.930", "H -0.450 0.365 -4.020", "H 1.881 0.388 -3.366", "H 0.565 -1.633 -3.093", "H -1.136 2.921 1.084", "H 0.743 3.616 -0.281", "H -1.463 3.439 -1.263", "H -2.315 -0.564 1.072", "H -1.024 -2.383 1.538", "H 0.219 -1.828 0.831", "H -1.600 -0.339 2.415", "H 0.040 1.287 2.945", "H 2.152 -1.083 -0.151", "H 2.623 -2.423 -0.797"], "saddle 1": ["O -1.089 0.937 0.731", "Ge 0.675 1.179 0.325", "F 0.989 1.950 2.020", "Si 1.147 3.105 -1.008", "Si 2.006 -0.795 0.604", "O 0.116 0.319 -1.749", "O -1.749 -2.917 0.568", "O -1.871 -0.897 -1.122", "O -1.271 -1.095 2.663", "H -1.525 0.329 0.078", "H -0.099 3.535 -1.692", "H 2.168 2.757 -2.028", "H 1.658 4.234 -0.188", "H 3.106 -0.778 -0.397", "H 1.166 -1.995 0.366", "H 2.597 -0.868 1.966", "H -0.926 -3.385 0.361", "H -1.813 -2.189 -0.124", "H -1.429 -1.810 2.007", "H -2.603 -0.769 -1.741", "H -0.832 -0.322 -1.550", "H 0.783 -0.231 -2.185", "H -1.205 -0.294 2.096"], "intermediate 1": ["O -0.285 0.459 1.334", "Ge -0.028 0.436 -0.489", "F -2.230 -0.225 -0.657", "Si 0.161 -1.762 -1.396", "Si -1.059 2.304 -1.560", "O 1.809 0.887 -0.390", "O 3.412 -0.933 0.780", "O 1.222 -1.600 2.430", "O -3.106 0.116 1.699", "H -1.234 0.382 1.570", "H 1.580 -2.170 -1.590", "H -0.514 -1.815 -2.718", "H -0.483 -2.736 -0.480", "H -0.090 3.409 -1.802", "H -2.154 2.826 -0.703", "H -1.617 1.888 -2.872", "H 1.956 1.783 -0.049", "H 3.589 -1.599 0.100", "H 2.858 -0.243 0.322", "H 0.631 -0.884 2.100", "H 2.038 -1.473 1.900", "H -3.561 0.970 1.744", "H -2.894 -0.020 0.726"], "saddle 2": ["O 2.604 0.485 -0.916", "Ge 1.831 -0.889 -0.065", "F 3.154 -2.088 -0.307", "Si 1.322 -0.753 2.265", "Si 0.163 2.347 0.526", "O -0.764 0.274 -2.759", "O -2.705 0.245 -0.780", "O 0.580 -1.533 -1.177", "O -1.751 -2.202 0.020", "H 2.052 1.261 -0.632", "H -0.120 -0.462 2.404", "H 1.650 -2.060 2.891", "H 2.165 0.321 2.833", "H -1.230 1.839 0.905", "H -0.308 3.449 -0.420", "H 0.361 3.224 1.758", "H -0.300 1.125 -2.737", "H -2.080 0.318 -1.542", "H -2.335 0.863 -0.123", "H -0.185 -0.341 -2.247", "H -0.231 -1.858 -0.696", "H -1.693 -2.233 0.987", "H -2.178 -1.332 -0.186"], "intermediate 2": ["O -0.034 2.643 0.497", "Ge -1.058 1.287 1.036", "F -1.981 2.122 2.326", "Si -2.536 0.286 -0.560", "Si -0.450 -2.735 0.530", "O 0.658 1.955 -2.040", "O 1.836 -0.389 -1.307", "O 2.614 0.369 1.229", "O -0.025 0.177 1.991", "H 0.265 2.493 -0.439", "H -1.710 -0.454 -1.536", "H -3.461 -0.604 0.174", "H -3.275 1.390 -1.219", "H -1.748 -3.368 0.044", "H 0.225 -4.012 1.020", "H 0.241 -2.685 -0.838", "H 1.091 1.084 -1.838", "H 1.207 -1.119 -1.153", "H 2.173 -0.161 -0.406", "H 1.699 0.322 1.602", "H 3.115 -0.309 1.707", "H 1.341 2.483 -2.477", "H -0.187 -0.774 1.657"], "saddle 3": ["O -0.304 1.667 1.465", "Ge -0.717 0.722 0.007", "F -2.083 -0.336 0.616", "Si -1.625 2.070 -1.746", "Si 1.140 -0.465 -3.418", "O 0.542 -0.435 -0.397", "O 0.768 -0.031 3.320", "O -1.431 -1.715 2.944", "O 2.480 -0.989 1.368", "H 0.111 1.101 2.171", "H -0.551 2.961 -2.241", "H -2.091 1.154 -2.810", "H -2.753 2.858 -1.193", "H 0.913 0.844 -4.145", "H 0.340 -1.406 -4.295", "H 2.548 -0.791 -3.869", "H 0.781 -0.464 -1.581", "H 1.446 -0.429 2.723", "H 0.016 -0.665 3.292", "H -2.139 -1.614 3.598", "H -1.766 -1.270 2.139", "H 1.782 -0.815 0.676", "H 2.593 -1.952 1.376"], "the products' complex": ["O -0.859 -1.319 0.290", "Ge 0.210 0.101 0.965", "F 1.290 1.554 1.779", "Si 1.188 0.740 -1.119", "Si -2.516 2.665 -0.854", "O 2.537 -2.858 0.536", "O 1.095 -1.035 2.107", "O -1.243 0.880 1.741", "O 0.385 -3.113 -1.265", "H -0.117 -2.447 -0.717", "H 0.982 2.192 -1.342", "H 2.647 0.468 -1.045", "H 0.617 -0.014 -2.263", "H -3.645 2.360 0.057", "H -1.474 3.436 -0.137", "H -1.942 1.407 -1.387", "H 2.082 -2.227 1.138", "H -3.020 3.479 -1.991", "H -1.363 -1.765 0.988", "H 1.713 -0.505 2.634", "H -0.952 1.696 2.177", "H 1.871 -3.010 -0.169", "H 0.513 -2.684 -2.124"]}, "run_times": ["search by a learned potential (OrbMol-v2) plus a model of solvation, 3 runs (11 to 23 atoms): 20 to 941 s each on 16 vCPUs (AMD EPYC).", "convergence of saddles, with the descents to their ends, by B3LYP-D4 in C-PCM water, in PySCF, 3 runs (23 atoms): 563 to 818 s each on 8 vCPUs (AMD EPYC, Intel Xeon).", "relaxation of the lowest candidates by B3LYP-D4 in C-PCM water, in PySCF, 4 runs (23 atoms): 310 to 369 s each on 8 vCPUs (AMD EPYC).", "vibrations by B3LYP-D4 in C-PCM water, in PySCF, 7 runs (23 atoms): 506 to 916 s each on 16 vCPUs (AMD EPYC, Intel Xeon).", "relaxation of the lowest candidates by B3LYP-D4 in C-PCM water, in PySCF, 5 runs (3 to 12 atoms): 15 to 108 s each on 4 vCPUs (AMD EPYC, Intel Xeon).", "vibrations by B3LYP-D4 in C-PCM water, in PySCF, 5 runs (3 to 12 atoms): 7 to 341 s each on 4 vCPUs (AMD EPYC).", "search by a learned potential (OrbMol-v2) plus a model of solvation, 3 runs (3 to 10 atoms): 10 to 65 s each on 4 vCPUs (AMD EPYC).", "def2-TZVPD single points in PySCF, in four functionals in SMD water, and in ωB97M-V also in C-PCM and a vacuum, 12 runs (3 to 23 atoms): 18 to 1,022 s each on 4 vCPUs (AMD EPYC, Intel Xeon)."]}